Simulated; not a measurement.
{"formula": "CaZnSn", "space_group": "P6_3/mmc", "property": "optical response and colour of a metal", "method": {"name": "r²SCAN", "program": "dft", "known_error": "In our tests on 21 metals, its reflectance near 633 nm missed the measured one by 4 percentage points in the median, but by 19 to 28 in copper, TiN and AuAl₂, and in an earlier test by 38 in VN."}, "notes": ["The spectrum is that of independent particles, without local fields or spin–orbit coupling. The free electrons' damping isn't calculated, but taken as 0.1 eV. The transitions between bands are smeared by 0.1 eV, and their lifetimes, which would smooth peaks and dips, are left out.", "A reflectance is a flat surface's at normal incidence, and the colour is that of its mirror reflection in daylight. They and ε are means over polarisations. The film is free-standing and has that mean ε, and the sunlight is AM1.5G. The sphere is far smaller than the wavelength, and a value for a range is a mean over photon energy. The dip is the lowest clear local minimum from 390 to 750 nm, and its place is only rough.", "The lowest plasmon is taken as the first energy at which ε₁ rises through zero with an ε₂ under 2, or under 5 if that zero is sharp. The strongest peak of energy loss can lie far higher. Over 8 eV ε₁ often grazes zero, so the plasmon can be many eV wide, and another zero could have counted. Its energy hasn't been tested against measurement.", "The remaining notes are on the crystal's structure and ground state.", "A real form can lie above another if it is made at high pressure or temperature. DFT can also misrank two forms, as r²SCAN puts rutile above anatase, and hcp Co above bcc."], "caution": "The crystal's structure or ground state is in some doubt; see the notes after the results.", "values": {"unscreened_plasma_energy_of_free_electrons_eV": 1.55, "least_unscreened_plasma_energy_over_polarisations_eV": 0.79, "polarisation_of_plasmon_and_onset": "across c", "lowest_plasmon_eV": 12.69, "interband_onset_eV": null, "reflectance_percent": {"450 nm": 48, "550 nm": 61, "633 nm": 63, "650 nm": 62}, "permittivity_at_633_nm": {"ε1": 14, "ε2": 32}, "dip_in_reflectance": {"wavelength_nm": 400, "reflectance_percent": 39}, "interband_ε2": {"0.5 eV": 1.6, "0.75 eV": 0.12, "1 eV": 2.4, "1.25 eV": 51, "1.5 eV": 24, "2 eV": 34, "3 eV": 9.8, "5 eV": 5.8}, "colour_CIELAB": {"L*": 82, "a*": -1, "b*": 11, "C*": 11}, "sunlight_absorbed_by_an_opaque_piece_percent": 45, "daylight_through_a_10_nm_film_percent": 16, "width_of_hyperbolic_range_eV": 0.15, "absorption_of_a_small_sphere_in_water_um2_per_um3": {"400 to 700 nm": 18, "700 to 1350 nm": 2.1}, "mean_interband_ε2_from_800_to_2500_nm": 16}, "structure": {"cell": {"a": 4.538, "c": 8.436}, "sites": [["Ca", "2a", 0, 0, 0], ["Zn", "2c", "1/3", "2/3", 0.25], ["Sn", "2d", "1/3", "2/3", 0.75]], "relaxed_in": "r²SCAN", "starting_structure": "a calculated one from the Materials Project"}, "ground_state": {"method": "r²SCAN", "program": "dft", "energy_above_hull_meV_per_atom": 24, "magnetic_order": "none"}, "notes_on_the_results": {"notes": ["The free electrons' plasma energy is 1.55 eV (1.8 across c and 0.8 along c). The plasmon is given for light polarised across c, where the crystal conducts best. That polarisation's ε₁ first rises through zero at 0.41 eV, but with an ε₂ of 11 that is too damped to count as a plasmon. The lowest zero that is sharp, or has little loss, is the plasmon at 12.69 eV.", "Up to 8 eV, the mean ε₂ of the transitions between bands has local peaks of 50 at 1.3 eV, 37 at 2.1 eV and 14 at 3.4 eV. For light polarised across c, the ε₂ of the transitions between bands is already over 1 at 0.3 eV, the lowest energy that is looked at, so no onset is given. But it falls under 1 higher up. Counting only energies below 5 eV, it stays there longest from 0.57 eV, and that stretch ends at 1.00 eV. A clear window, in which it stays under 1 just above the plasmon, is looked for only where the plasmon lies under 5 eV.", "At 633 nm, by axis, ε is 25 + 44i across c and −8.0 + 8.5i along c. Depending on the polarisation, it reflects 61% across c and 65% along c, a contrast of 4 points.", "Between 0.5 and 5 eV, a small sphere of it in water absorbs with its most prominent peak at 2.96 eV, where its cross-section for each volume is 29 μm² per μm³ and ε is 0.58 + 7.0i for the polarisation that absorbs most. By 5 eV that cross-section has risen further, to 73. The sphere's plasmon needs ε₁ near −3.5 and a small ε₂.", "From 1.68 eV to 1.83 eV the crystal is hyperbolic: ε₁ is negative for one polarisation and positive for another, and in both larger in size than ε₂. The loss matters least at 1.80 eV, where ε is 31 + 28i across c and −13 + 12i along c. Its lower end is set by the negative ε₁, and just beyond it ε is −18 + 18i along c. Its upper end is set by the positive ε₁, and just beyond it ε is 31 + 32i across c.", "The remaining notes are on the crystal's structure and ground state.", "The crystal lies 24 meV per atom above another structure of this formula, a measured one (COD 1527393) in space group P6_3mc."]}, "run_times": {"this_property": ["r²SCAN single point with independent-particle optics (6 atoms, 500 k-points, 53 empty bands): 12 min on 4 vCPUs (AMD EPYC)."]}}